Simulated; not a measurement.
{"formula": "Zn3BeTe4", "space_group": "I-42m", "property": "band gap under pressure", "method": {"name": "r²SCAN+rVV10, from cells of slightly less and more volume with the shape and atoms relaxed, at 0 K", "program": "dft", "known_error": "In our tests of r²SCAN on nine mostly stiff crystals without moments, the gap's dE/d ln V was on average 1.0 eV from the measured one and its dE/dP 7 meV per GPa, though a soft crystal's error per GPa can be many times that."}, "notes": ["The slopes leave out spin–orbit coupling, which can change them.", "The remaining notes are on the crystal's structure and ground state.", "The gap in r²SCAN+rVV10 is typically 20 to 30% too narrow, by our tests.", "With spin–orbit coupling a gap in r²SCAN+rVV10 is usually too narrow, so it needn't be nearer the real one than the gap without."], "caution": "Some of these results are doubtful; see the notes after them.", "values": {"gap_slope_with_pressure_meV_per_GPa": null, "gap_slope_with_log_volume_eV": null, "least_direct_gap_slope_with_log_volume_eV": null, "hydrostatic_bulk_modulus_GPa": 54.4}, "structure": {"cell": {"a": 5.972, "c": 11.918}, "sites": [["Zn", "2a", 0, 0, 0], ["Zn", "4d", 0, 0.5, 0.25], ["Be", "2b", 0, 0, 0.5], ["Te", "8i", 0.2368, 0.2368, 0.3802]], "relaxed_in": "r²SCAN+rVV10", "starting_structure": "a calculated one from the Alexandria database"}, "ground_state": {"method": "r²SCAN+rVV10", "program": "dft", "energy_above_hull_meV_per_atom": 6, "band_gap_eV": 2.29, "band_gap_with_spin_orbit_eV": 2.02, "magnetic_order": "none"}, "notes_on_the_results": {"notes": ["With 2% less and more volume (steps of 0.02 in ln V), and the shape and atoms relaxed, the pressure changes by +1.14 and −1.04 GPa, which is a bulk modulus of 54.4 GPa. Each 1% of volume changes a by 0.34% and c by 0.33%.", "The r²SCAN+rVV10 gap changes by +8 meV when squeezed and by −43 meV when stretched. Those make no single slope. The squeezed side alone gives a dE/d ln V of −0.41 eV and the stretched side −2.13, and neither counts as a result.", "The least direct gap changes by +87 meV when squeezed and by −107 meV when stretched. Those make no single slope. The squeezed side alone gives a dE/d ln V of −4.37 eV and the stretched side −5.35, and neither counts as a result."]}, "run_times": {"this_property": ["r²SCAN+rVV10 relaxation in a fixed cell, 5 runs (8 atoms, 200 k-points): from 8 s (1 step) to 10 s (2 steps) on 16 vCPUs (AMD EPYC), summing to 44 s.", "r²SCAN+rVV10 single point with band energies, 3 runs (8 atoms, 75 k-points, bands at 37 k-points): 14 to 16 s each on 4 vCPUs (AMD EPYC), summing to 45 s.", "Together these used 15 vCPU-minutes."]}}